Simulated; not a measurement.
{"material": "amorphous SiO₂/largely crystalline HfO₂ with an oxide layer of 50% Sn and 50% Te", "family": "dipole layers between amorphous silica and largely crystalline hafnia", "design": {"dopant": "Sn", "codopant": "Te", "share": 50}, "added_cations_1e14_per_cm2": {"Sn": 3.63, "Te": 3.63}, "method": "Learned potentials made this structure. NEP89 quenched the two films, and PET-MAD relaxed them, and then, with every mass set to 25 u, melted the middle of the stack at 5000 K, held it at 3200 K for 4.5 ps, cooled it to 1400 K in 9 ps and then to 100 K, and relaxed it. r²SCAN at 500 eV (PAW, Γ point, dipole correction) then relaxed it for up to 12 steps, towards 0.12 eV/Å. Atoms tagged 0 stayed where the potentials put them, and those tagged 2 moved as one body. The undoped stacks' and crystalline oxides' values were calculated beforehand in the DFT code, with the same PAW files. A threshold shift is the vacuum step of a blank, which is the same stack with a layer of HfO₂, less this stack's.", "check_against_measurements": "This method missed its check: for six elements, differences between mean shifts were 0.32 V off, where 0.25 was allowed and predicting no change gives 0.44. That supports a large change's direction, and not its size. The other quantities are unchecked. No measured shift was compared for Sn. No measured shift was compared for Te.", "limits": "There is no silicon channel, gate metal or fixed charge, and the layer was put at the interface by hand. The potentials have no explicit long-range electrostatics. PET-MAD's energies favour large dipoles more than r²SCAN's do, so it probably exaggerates differences between layers. The slab's free faces can set its gap. The melt's height is fixed by an assumed volume for each oxide, which the added thickness mostly repeats.", "note": "This is one small glass. Its step scatters from glass to glass by 0.6 to 1.2 V, depending on the layer, so only the mean of many is a prediction. A state's shares are as the DFT code divides it among the atoms, and another division would give other shares.", "zero_of_the_shifts": "The blank only adds HfO₂ to HfO₂, which should shift nothing, yet its vacuum step lies 0.26 ± 0.05 V from that of the stack with no layer, for an unknown cause. So the zero of these shifts is unsure by about that much, and those from the blank were mostly more negative than the measured ones.", "threshold_shift_of_all_cells_V": {"mean": -0.39, "standard_error": 0.078, "cells": 126, "mean_from_the_stack_with_no_layer": -0.134}, "r2SCAN": {"vacuum_step_hafnia_less_silica_eV": -0.174, "slab_gap_eV": 3.173, "highest_filled_state_shares": {"O": 0.95, "Si": 0.0, "Hf": 0.04, "Sn": 0.0, "Te": 0.0}, "lowest_empty_state_shares": {"O": 0.52, "Si": 0.03, "Hf": 0.02, "Sn": 0.27, "Te": 0.17}, "threshold_shift_V": -1.375, "largest_force_left_eV_per_angstrom": 0.106, "dopants": {"Sn": {"effective_coordination_number": 5.25, "oxygen_bond_angstrom": 2.032, "share_of_its_oxygens_on_Si": 0.14, "share_of_its_oxygens_on_Hf": 0.76}, "Te": {"effective_coordination_number": 3.25, "oxygen_bond_angstrom": 1.924, "share_of_its_oxygens_on_Si": 0.38, "share_of_its_oxygens_on_Hf": 0.46}}, "Si_O_Si_bridges": 43, "oxygens_on_one_Si": 10, "O_O_bonds": 0}, "structure_from_the_learned_potentials": {"cell_angstrom": [10.5, 10.5, 30.0], "elements": "O O Si O O O O O O O Si O O O Si Si O O Si Si O O Si Si O O Si O Si Si O Si Si Si Si Si O Si Si O Si O Si O O O O O Si O O O O O O Si O O O O O O O Si O O Si O O O O O Hf O O Hf O O O O O Hf Hf Hf O Hf O O O O Hf O O O Hf O O Hf Hf O O O O O O O Hf O O O Hf Hf Hf O O O O O O O O Hf O O O Hf Hf Hf O Hf O Hf O O Hf O O O O Hf Hf Hf O O O Sn O Te Te O Te O O O Sn O O O O O O O Te Sn O Sn O O", "tags": "010111010010110100001001011111000111000000000101000011110111110111111000211212212211112222212211112211211212211121122121221121121222211211221221111111111111111111111111", "positions_angstrom": [[8.918, 8.432, 8.484], [2.905, 8.67, 12.093], [9.775, 1.052, 7.25], [9.55, 8.579, 11.298], [7.584, 7.252, 10.539], [5.892, 0.82, 11.522], [4.837, 8.443, 8.082], [1.321, 3.454, 18.76], [6.283, 1.078, 8.698], [0.777, 1.049, 6.663], [10.067, 8.56, 12.848], [5.702, 6.305, 5.653], [1.268, 9.912, 10.172], [5.096, 6.556, 10.084], [7.134, 6.383, 6.526], [2.374, 7.345, 12.838], [3.78, 4.45, 5.398], [2.109, 9.531, 5.538], [1.842, 8.138, 6.379], [5.511, 2.351, 8.052], [0.764, 7.469, 12.999], [2.535, 3.349, 7.352], [4.111, 5.93, 6.049], [8.182, 3.667, 10.542], [6.579, 3.515, 7.829], [4.837, 0.676, 17.313], [0.659, 0.901, 9.877], [1.14, 4.324, 12.372], [1.374, 3.886, 17.162], [8.463, 8.532, 10.065], [4.159, 5.885, 7.673], [8.142, 3.76, 7.551], [2.794, 3.078, 8.921], [0.752, 0.921, 12.624], [2.483, 4.591, 11.524], [10.307, 3.646, 12.973], [8.94, 2.442, 6.95], [2.239, 0.499, 6.236], [9.228, 8.556, 6.893], [8.087, 7.658, 6.124], [5.133, 6.892, 8.516], [8.111, 5.044, 6.526], [3.501, 2.99, 6.087], [4.367, 2.756, 9.121], [4.866, 2.257, 6.578], [10.476, 1.336, 11.261], [2.849, 6.98, 5.73], [6.888, 4.649, 10.76], [3.508, 9.333, 8.411], [3.264, 0.193, 7.517], [6.653, 6.576, 8.068], [2.259, 8.384, 7.948], [7.619, 9.904, 10.17], [3.732, 3.708, 12.074], [2.32, 0.661, 12.164], [2.617, 9.908, 11.127], [0.204, 7.961, 6.436], [2.365, 4.3, 9.924], [7.799, 2.096, 10.506], [5.969, 6.209, 12.501], [8.15, 1.846, 17.418], [0.16, 10.042, 13.233], [8.663, 4.085, 9.062], [6.85, 0.812, 10.188], [3.739, 9.828, 9.951], [9.252, 3.801, 11.732], [6.439, 6.211, 10.949], [1.868, 1.841, 9.402], [9.58, 4.289, 14.27], [9.102, 10.183, 6.641], [2.8, 1.732, 5.305], [9.939, 0.973, 8.87], [10.308, 8.028, 24.268], [1.634, 10.352, 20.959], [8.865, 2.954, 20.172], [6.808, 2.78, 24.271], [1.809, 8.378, 17.139], [1.561, 4.074, 24.642], [3.308, 1.305, 22.881], [5.158, 10.393, 21.095], [10.306, 9.28, 22.685], [3.308, 2.779, 24.269], [5.044, 0.885, 19.353], [10.199, 9.23, 20.452], [1.333, 2.709, 21.006], [8.46, 6.82, 18.867], [8.558, 1.634, 24.695], [3.308, 6.556, 22.883], [6.809, 6.555, 22.882], [8.557, 9.323, 24.643], [8.558, 5.443, 23.17], [7.538, 9.698, 16.043], [10.309, 6.558, 22.879], [1.557, 1.632, 24.693], [4.436, 4.226, 16.679], [6.917, 5.247, 18.964], [1.422, 5.494, 17.102], [10.43, 4.232, 20.512], [3.308, 8.029, 24.27], [5.058, 1.633, 24.694], [6.705, 3.14, 13.055], [8.225, 1.917, 14.947], [10.308, 1.306, 22.882], [8.513, 7.948, 20.596], [1.929, 0.85, 17.632], [5.059, 6.883, 24.695], [8.336, 1.234, 19.335], [6.807, 9.278, 22.686], [10.307, 4.03, 22.688], [9.978, 8.242, 18.579], [6.717, 8.975, 20.572], [6.553, 1.061, 16.312], [6.81, 8.028, 24.27], [8.604, 5.249, 21.106], [6.427, 2.297, 19.828], [5.054, 4.074, 24.643], [8.555, 4.075, 24.645], [6.557, 7.732, 18.875], [6.808, 1.306, 22.883], [3.683, 9.739, 19.118], [8.56, 6.882, 24.695], [5.058, 0.193, 23.17], [8.448, 10.469, 21.055], [1.663, 5.26, 21.016], [3.308, 4.029, 22.685], [3.13, 3.96, 20.499], [7.024, 4.057, 20.567], [1.557, 0.193, 23.167], [5.051, 4.947, 20.986], [5.058, 5.443, 23.17], [5.057, 9.323, 24.643], [8.557, 0.194, 23.17], [6.808, 4.028, 22.687], [5.042, 7.747, 20.882], [3.161, 8.626, 20.675], [1.556, 9.324, 24.641], [5.896, 2.991, 16.394], [6.856, 10.346, 18.997], [3.308, 9.278, 22.686], [10.308, 2.779, 24.271], [1.269, 7.017, 18.434], [1.557, 5.444, 23.17], [1.557, 6.883, 24.695], [5.836, 0.807, 14.378], [10.121, 5.639, 19.032], [5.092, 6.357, 19.223], [3.196, 7.033, 19.26], [7.077, 1.283, 13.09], [9.093, 8.676, 15.964], [3.524, 2.076, 19.859], [4.788, 7.32, 15.199], [2.714, 3.353, 16.419], [0.072, 3.101, 16.499], [8.416, 7.093, 16.714], [3.109, 9.861, 17.19], [1.256, 7.915, 20.418], [0.357, 2.185, 13.532], [8.936, 8.242, 13.995], [4.337, 9.038, 15.85], [3.054, 7.183, 14.308], [4.109, 4.553, 18.686], [10.212, 0.47, 19.272], [8.799, 3.449, 15.921], [1.561, 1.369, 19.517], [4.657, 6.392, 16.88], [5.253, 4.437, 13.027], [2.797, 6.146, 11.843], [4.707, 5.055, 14.784]]}, "structure_after_r2SCAN": {"cell_angstrom": [10.5, 10.5, 30.0], "elements": "O O Si O O O O O O O Si O O O Si Si O O Si Si O O Si Si O O Si O Si Si O Si Si Si Si Si O Si Si O Si O Si O O O O O Si O O O O O O Si O O O O O O O Si O O Si O O O O O Hf O O Hf O O O O O Hf Hf Hf O Hf O O O O Hf O O O Hf O O Hf Hf O O O O O O O Hf O O O Hf Hf Hf O O O O O O O O Hf O O O Hf Hf Hf O Hf O Hf O O Hf O O O O Hf Hf Hf O O O Sn O Te Te O Te O O O Sn O O O O O O O Te Sn O Sn O O", "tags": "010111010010110100001001011111000111000000000101000011110111110111111000211212212211112222212211112211211212211121122121221121121222211211221221111111111111111111111111", "positions_angstrom": [[8.918, 8.432, 8.484], [2.912, 8.74, 12.124], [9.775, 1.052, 7.25], [9.572, 8.614, 11.265], [7.556, 7.317, 10.544], [5.873, 0.81, 11.514], [4.837, 8.443, 8.082], [1.215, 3.538, 18.624], [6.283, 1.078, 8.698], [0.777, 1.049, 6.663], [10.067, 8.615, 12.82], [5.702, 6.305, 5.653], [1.269, 9.936, 10.189], [5.085, 6.576, 10.082], [7.134, 6.383, 6.526], [2.359, 7.386, 12.802], [3.78, 4.45, 5.398], [2.109, 9.531, 5.538], [1.842, 8.138, 6.379], [5.511, 2.351, 8.052], [0.757, 7.523, 12.983], [2.535, 3.349, 7.352], [4.111, 5.93, 6.049], [8.166, 3.695, 10.546], [6.579, 3.515, 7.829], [4.714, 0.753, 17.172], [0.661, 0.919, 9.876], [1.126, 4.384, 12.345], [1.293, 3.956, 17.024], [8.467, 8.568, 10.064], [4.159, 5.885, 7.673], [8.142, 3.76, 7.551], [2.794, 3.078, 8.921], [0.761, 0.983, 12.611], [2.453, 4.66, 11.48], [10.299, 3.704, 12.962], [8.94, 2.442, 6.95], [2.239, 0.499, 6.236], [9.228, 8.556, 6.893], [8.087, 7.658, 6.124], [5.133, 6.892, 8.516], [8.111, 5.044, 6.526], [3.501, 2.99, 6.087], [4.367, 2.756, 9.121], [4.866, 2.257, 6.578], [10.483, 1.389, 11.246], [2.849, 6.98, 5.73], [6.893, 4.706, 10.734], [3.508, 9.333, 8.411], [3.264, 0.193, 7.517], [6.653, 6.576, 8.068], [2.259, 8.384, 7.948], [7.65, 9.951, 10.157], [3.716, 3.796, 12.021], [2.331, 0.734, 12.14], [2.625, 9.956, 11.134], [0.204, 7.961, 6.436], [2.337, 4.313, 9.888], [7.76, 2.135, 10.502], [5.951, 6.234, 12.496], [8.113, 1.947, 17.302], [0.178, 10.092, 13.194], [8.663, 4.085, 9.062], [6.839, 0.832, 10.197], [3.735, 9.837, 9.946], [9.251, 3.83, 11.71], [6.432, 6.256, 10.952], [1.879, 1.835, 9.381], [9.534, 4.345, 14.227], [9.102, 10.183, 6.641], [2.8, 1.732, 5.305], [9.939, 0.973, 8.87], [10.22, 8.103, 24.114], [1.553, 10.435, 20.802], [8.76, 3.058, 20.021], [6.72, 2.855, 24.117], [1.731, 8.441, 16.989], [1.473, 4.148, 24.489], [3.22, 1.38, 22.727], [5.063, 10.476, 20.932], [10.218, 9.354, 22.531], [3.22, 2.853, 24.115], [4.93, 0.979, 19.218], [10.112, 9.317, 20.296], [1.238, 2.794, 20.871], [8.369, 6.884, 18.749], [8.47, 1.709, 24.541], [3.22, 6.63, 22.729], [6.721, 6.63, 22.729], [8.468, 9.398, 24.489], [8.47, 5.517, 23.016], [7.551, 9.768, 15.953], [10.221, 6.632, 22.725], [1.469, 1.707, 24.539], [4.376, 4.254, 16.594], [6.816, 5.315, 18.798], [1.328, 5.561, 16.944], [10.337, 4.317, 20.363], [3.22, 8.104, 24.116], [4.97, 1.707, 24.54], [6.66, 3.127, 12.953], [8.16, 1.984, 14.864], [10.219, 1.381, 22.728], [8.422, 8.052, 20.434], [1.824, 0.904, 17.503], [4.971, 6.957, 24.541], [8.232, 1.328, 19.228], [6.719, 9.353, 22.532], [10.219, 4.104, 22.534], [9.883, 8.327, 18.413], [6.621, 9.069, 20.412], [6.494, 1.079, 16.272], [6.721, 8.102, 24.116], [8.501, 5.357, 20.931], [6.322, 2.377, 19.689], [4.966, 4.148, 24.489], [8.466, 4.15, 24.491], [6.465, 7.812, 18.736], [6.72, 1.38, 22.729], [3.612, 9.786, 18.966], [8.472, 6.957, 24.541], [4.97, 0.267, 23.016], [8.333, 10.552, 20.894], [1.568, 5.346, 20.856], [3.22, 4.104, 22.531], [3.036, 4.045, 20.375], [6.932, 4.142, 20.419], [1.469, 0.268, 23.014], [4.966, 5.04, 20.842], [4.97, 5.518, 23.016], [4.969, 9.398, 24.489], [8.468, 0.269, 23.016], [6.72, 4.102, 22.533], [4.952, 7.829, 20.732], [3.069, 8.702, 20.534], [1.468, 9.398, 24.487], [5.84, 3.015, 16.331], [6.746, 10.454, 18.798], [3.22, 9.352, 22.532], [10.22, 2.854, 24.117], [1.183, 7.081, 18.285], [1.469, 5.518, 23.016], [1.469, 6.957, 24.541], [5.79, 0.839, 14.337], [10.036, 5.725, 18.877], [5.001, 6.438, 19.087], [3.096, 7.088, 19.135], [7.057, 1.286, 13.081], [9.08, 8.722, 15.9], [3.418, 2.17, 19.701], [4.774, 7.363, 15.135], [2.643, 3.413, 16.3], [-0.006, 3.138, 16.395], [8.336, 7.152, 16.581], [3.016, 9.929, 17.057], [1.157, 8.008, 20.248], [0.364, 2.246, 13.515], [8.909, 8.317, 13.933], [4.268, 9.059, 15.759], [3.063, 7.143, 14.242], [4.024, 4.627, 18.566], [10.112, 0.57, 19.142], [8.719, 3.499, 15.873], [1.458, 1.46, 19.373], [4.592, 6.435, 16.789], [5.25, 4.45, 12.994], [2.732, 6.232, 11.733], [4.704, 5.082, 14.724]]}, "run_times": ["melt and quench of 2 cells with the learned potential PET-MAD, 64 runs (168 atoms): 2,907 to 5,144 s each on 4 vCPUs (AMD EPYC).", "r²SCAN relaxation, 128 runs (168 atoms): 144 to 926 s each on 16 vCPUs (AMD EPYC, Intel Xeon).", "HSE06 single point, 4 runs (168 atoms): 432 to 620 s each on 16 vCPUs (AMD EPYC)."]}